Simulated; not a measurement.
{"formula": "YUCl6", "space_group": "R-3", "property": "magnetic ground state among collinear orders", "method": {"name": "r²SCAN+U (U = 1 eV on uranium)", "program": "dft", "known_error": "On oxides and halides of Ce and uranium we have tested it on only two measured magnets, which are too few to give its error."}, "notes": ["The moments are spins alone, and a site's is that within a sphere whose radius is about 0.4 of its atom's shortest bond.", "The values with spin–orbit coupling rest on a further run, with no atom moved and the spins started along c. All the others leave it out. A small change in an actinide's spin doesn't show that the coupling matters little.", "The moments on uranium are the spins alone, without the orbital moment, which opposes the spin and is usually as large or larger. The real moments on uranium, and their order, may be quite different, or they may vanish.", "In our tests on UO₂, CeO₂ and CeF₃, the gap in r²SCAN+U was about 1 to 3 eV too narrow (against the measured gaps in Chen and Kaltsoyannis, J. Phys. Chem. C 126, 11426, 2022; Lukens et al., Chemical Science, 2023; and Itoh et al., Journal of Luminescence, 2009).", "With spin–orbit coupling a gap in r²SCAN+U is usually too narrow, so it needn't be nearer the real one than the gap without."], "caution": "Some of these results are doubtful; see the notes after them.", "values": {"magnetic_order": "ferromagnetic", "kind_of_order_is_decided_in_this_method": false, "net_moment_μB_per_formula_unit": 3.0, "magnetisation_T": 0.14, "site_moments_μB": {"U": 2.72}, "with_spin_orbit": {"sizes_of_spin_moments_μB": {"U": 2.62}, "net_spin_moment_μB_per_formula_unit": 2.9}, "without_it_on_the_same_k_points": {"sizes_of_spin_moments_μB": {"U": 2.72}, "net_spin_moment_μB_per_formula_unit": 3.0}, "list_of_orders": [{"order": "spins opposed in 2/3 of the U–U pairs at 6.67 Å and 1/3 at 7.35 Å", "energy_meV_per_magnetic_atom": -0.9}, {"order": "spins opposed in 2/3 of the U–U pairs at 6.67 Å and 2/3 at 7.35 Å", "energy_meV_per_magnetic_atom": -0.8}, {"order": "spins opposed in none of the U–U pairs at 6.67 Å and all at 7.35 Å", "energy_meV_per_magnetic_atom": -0.7}, {"order": "parallel spins", "energy_meV_per_magnetic_atom": 0}]}, "structure": {"cell": {"a": 6.673, "c": 18.77}, "sites": [["Y", "3a", 0, 0, 0], ["U", "3b", 0, 0, 0.5], ["Cl", "18f", 0.0106, 0.3405, 0.7479]], "relaxed_in": "r²SCAN+U (U = 1 eV on uranium)", "starting_structure": "a calculated one from the Alexandria database"}, "ground_state": {"method": "r²SCAN+U", "program": "dft", "energy_above_hull_meV_per_atom": 52}, "notes_on_the_results": {"notes": ["By their coarse meshes of k-points, the list's energies can be several meV off.", "The lowest orders that were compared lie within 1 meV per magnetic atom of each other, so in this method the crystal would order only below about 10 K, if at all, unless other pairs of spins couple more strongly.", "The magnetic order is undecided, since the lowest states are too close to rank with confidence. One of them has opposed spins and no net moment, and the values are for another.", "This is the lowest state found from five collinear starts. The list's distances and energies, per U, are from rougher runs with fewer k-points, on the structure relaxed from parallel spins. With the full k-points, and relaxed only where that promised a gain, the best other state lies 0.1 meV per U higher. The gap depends on the order: in r²SCAN+U and on the same k-points, another state, with opposed spins and no net moment, has a gap that is 0.10 eV wider. The list leaves out the state without moments, which lies at +2804.", "The electrons with a U may settle in several states, and this is the lowest that a search found in this cell."]}}